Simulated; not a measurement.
{"formula": "CuV6O15", "space_group": "P1", "property": "magnetic ground state among collinear orders", "method": {"name": "r²SCAN+U (U = 1 eV on V)", "program": "dft", "known_error": "On oxides and halides with a U in our tests, it told rightly whether a magnet has a net moment or is an antiferromagnet in 158 of 184, missed measured ordered moments by 0.3 μB on average, and gave an order to 10 of 11 that really have none. Its competing phases and elements may have used one too. Put on one zero, their energies agreed within 0.13 meV per atom in nine of ten, but about one magnetic run in fifty ended in another state."}, "notes": ["The moments are spins alone, and a site's is that within a sphere whose radius is about 0.4 of its atom's shortest bond.", "A label such as Cu1 counts that element's sites, in the structure's order.", "The polarisation is averaged over about 0.1 eV.", "r²SCAN binds monovalent Cu in oxides too weakly against divalent Cu and the metal, by about 0.1 eV for each Cu atom in our test against measurement. So it makes Cu₂O unstable against CuO and Cu, though the real one is stable."], "caution": "Some of these results are doubtful; see the notes after them.", "structure": {"cell": {"a": 7.244, "b": 7.709, "c": 10.017, "alpha": 105.09, "beta": 90.52, "gamma": 103.3}, "sites": [["Cu", "1a", -0.0243, -0.0185, 0.0001], ["Cu", "1a", 0.5966, 0.9234, 0.2642], ["V", "1a", 0.1227, 0.2802, 0.5391], ["V", "1a", 0.1427, 0.3828, 0.2264], ["V", "1a", 0.235, 0.7302, 0.509], ["V", "1a", 0.3454, 0.1726, 0.7544], ["V", "1a", 0.4337, 0.5222, 0.0377], ["V", "1a", 0.4582, 0.628, 0.7273], ["V", "1a", 0.6237, 0.2895, 0.5471], ["V", "1a", 0.6483, 0.3645, 0.2226], ["V", "1a", 0.7278, 0.715, 0.4994], ["V", "1a", 0.8467, 0.1635, 0.7506], ["V", "1a", 0.9299, 0.5432, 0.0404], ["V", "1a", 0.9582, 0.6185, 0.72], ["O", "1a", 0.0621, 0.0851, 0.4314], ["O", "1a", 0.0665, 0.1607, 0.17], ["O", "1a", 0.1083, 0.2189, 0.7178], ["O", "1a", 0.1609, 0.4345, 0.4097], ["O", "1a", 0.1712, 0.487, 0.0666], ["O", "1a", 0.2048, 0.5838, 0.686], ["O", "1a", 0.2542, 0.7625, 0.3585], ["O", "1a", 0.2906, 0.9553, 0.6354], ["O", "1a", 0.3265, 0.1452, 0.9066], ["O", "1a", 0.3758, 0.3208, 0.5827], ["O", "1a", 0.4058, 0.4177, 0.198], ["O", "1a", 0.4214, 0.4724, 0.8558], ["O", "1a", 0.4685, 0.6933, 0.5502], ["O", "1a", 0.5079, 0.7446, 0.0944], ["O", "1a", 0.5185, 0.8217, 0.8367], ["O", "1a", 0.5858, 0.0888, 0.4333], ["O", "1a", 0.6155, 0.1425, 0.1815], ["O", "1a", 0.6088, 0.2199, 0.7238], ["O", "1a", 0.6591, 0.4337, 0.4056], ["O", "1a", 0.6651, 0.4535, 0.0553], ["O", "1a", 0.6888, 0.5712, 0.6705], ["O", "1a", 0.712, 0.7639, 0.3509], ["O", "1a", 0.7923, 0.9524, 0.6371], ["O", "1a", 0.8641, 0.1361, 0.9075], ["O", "1a", 0.8918, 0.3346, 0.5944], ["O", "1a", 0.9137, 0.4528, 0.2107], ["O", "1a", 0.9215, 0.4799, 0.862], ["O", "1a", 0.9798, 0.6888, 0.5429], ["O", "1a", 0.9624, 0.7658, 0.0838], ["O", "1a", 0.9973, 0.8204, 0.8319]], "relaxed_in": "r²SCAN+U (U = 1 eV on V)", "starting_structure": "a calculated one from the Materials Project"}, "values": {"magnetic_order": "ferrimagnetic", "kind_of_order_is_decided_in_this_method": false, "net_moment_μB_per_formula_unit": 1.0, "magnetisation_T": 0.044, "site_moments_μB": {"Cu1": -0.42, "Cu2": -0.4, "V1": 0.09, "V2": 0.06, "V3": 0.09, "V4": 0.05, "V5": 0.05, "V6": 0.1, "V7": 0.58, "V8": 0.18, "V9": 0.62, "V10": 0.1, "V11": 0.13, "V12": 0.57, "O16": -0.12, "O17": -0.05, "O19": -0.08, "O22": -0.12, "O23": -0.06, "O24": -0.05, "O27": -0.07, "O29": -0.04, "O30": -0.12}, "spin_polarisation_at_fermi_level_percent": 100, "whole_band_gap_of_the_insulating_spin_eV": 1.61, "list_of_orders": [{"order": "the ground state's order (spins opposed in none of the V12–V9 pairs at 3.10 Å, all of the Cu1–V12 pairs at 3.39 Å, all of the Cu2–V7 pairs at 3.41 Å and all of the Cu2–V9 pairs at 3.42 Å)", "energy_meV_per_magnetic_atom": 0}, {"order": "spins opposed in all of the V12–V9 pairs at 3.10 Å, none of the Cu1–V12 pairs at 3.39 Å, all of the Cu2–V7 pairs at 3.41 Å and all of the Cu2–V9 pairs at 3.42 Å", "energy_meV_per_magnetic_atom": 1.6}, {"order": "parallel spins", "energy_meV_per_magnetic_atom": 3.0}]}, "ground_state": {"method": "r²SCAN+U", "program": "dft", "energy_above_hull_meV_per_atom": 17}, "notes_on_the_results": {"notes": ["By their coarse meshes of k-points, the list's energies can be several meV off.", "The crystal's relaxation moved far from the starting structure.", "The magnetic order is undecided, since the lowest states are too close to rank with confidence. One of them has a net moment of 2.0 μB per formula unit, and the values are for another. Spins are parallel out to 3.35 Å, and opposed in all of the Cu1–V12 pairs at 3.39 Å and in all of the Cu2–V7 pairs at 3.41 Å. That leaves out the V atoms with smaller moments. The pairs that O bridges at over 140° are Cu–O–V at 3.39 to 3.47 Å (140 to 157°), all opposed.", "This is the lowest state found from 20 collinear starts. The list's distances and energies, per magnetic atom, are from rougher runs with fewer k-points, on the structure relaxed from parallel spins. Some spins of a parallel start turned over by themselves, so there is no relaxed parallel state to compare with. The list leaves out further states, from +3.1 up. The atoms that count as magnetic here are all of the Cu and 1/4 of the V.", "The electrons with a U may settle in several states, and this is the lowest that a search found in this cell.", "The ground state's Fermi level lies less than 0.1 eV below a gap of about 0.4 eV, with 1 hole between them for every 44 atoms. It is a half-metal, with its gap in the minority spin.", "The crystal comes out as a metal with its U, which suits insulators: a U favours moments, and an order of charges or orbitals that would open a gap can be missed."]}}